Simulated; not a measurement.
{"formula": "Li2CaMnCl6", "space_group": "R3", "property": "magnetic ground state among collinear orders", "method": {"name": "r²SCAN+U (U = 1.7 eV on Mn)", "program": "dft", "known_error": "On oxides and halides with a U in our tests, it told rightly whether a magnet has a net moment or is an antiferromagnet in 158 of 184, missed measured ordered moments by 0.3 μB on average, and gave an order to 10 of 11 that really have none. Its competing phases and elements may have used any of our builds. Put on one zero, their energies agreed within 0.13 meV per atom in nine of ten, but about one magnetic run in fifty ended in another state."}, "notes": ["The moments are spins alone, and a site's is that within a sphere whose radius is about 0.4 of its atom's shortest bond.", "In our tests on five chlorides and bromides, the gap in r²SCAN with a U was up to 1.5 eV too narrow."], "caution": "Some of these results are doubtful; see the notes after them.", "values": {"magnetic_order": "ferromagnetic", "kind_of_order_is_decided_in_this_method": false, "net_moment_μB_per_formula_unit": 5.0, "magnetisation_T": 0.27, "site_moments_μB": {"Mn": 4.51}, "list_of_orders": [{"order": "spins opposed in none of the Mn–Mn pairs at 6.51 Å and all at 7.06 Å", "energy_meV_per_magnetic_atom": -0.1}, {"order": "spins opposed in 2/3 of the Mn–Mn pairs at 6.51 Å and 1/3 at 7.06 Å", "energy_meV_per_magnetic_atom": 0.0}, {"order": "parallel spins", "energy_meV_per_magnetic_atom": 0}, {"order": "spins opposed in 2/3 of the Mn–Mn pairs at 6.51 Å and 2/3 at 7.06 Å", "energy_meV_per_magnetic_atom": 0.0}]}, "structure": {"cell": {"a": 6.51, "c": 17.919}, "sites": [["Li", "3a", 0, 0, 0], ["Li", "3a", 0, 0, 0.4978], ["Ca", "3a", 0, 0, 0.197], ["Mn", "3a", 0, 0, 0.6942], ["Cl", "9b", 0.0105, 0.3435, 0.7638], ["Cl", "9b", 0.0218, 0.7072, 0.6016]], "relaxed_in": "r²SCAN+U (U = 1.7 eV on Mn)", "starting_structure": "a calculated one from the Alexandria database"}, "ground_state": {"method": "r²SCAN+U", "program": "dft", "energy_above_hull_meV_per_atom": 22}, "notes_on_the_results": {"notes": ["By their coarse meshes of k-points, the list's energies can be several meV off.", "The lowest orders that were compared lie within 1 meV per magnetic atom of each other, so in this method the crystal would order only below about 10 K, if at all, unless other pairs of spins couple more strongly.", "The magnetic order is undecided, since the lowest states are too close to rank with confidence. One of them has opposed spins and no net moment, and the values are for another.", "No state is clearly lower than this one, of those found from four collinear starts. The list's distances and energies, per Mn, are from rougher runs with fewer k-points, on the structure relaxed from parallel spins. With the full k-points, and relaxed only where that promised a gain, the best other state lies 0.1 meV per Mn lower. That is so slight that parallel spins are shown by convention. The gap depends on the order: in r²SCAN+U and on the same k-points, another state, with opposed spins and no net moment, has a gap that is 0.06 eV wider."]}}